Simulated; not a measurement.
{"formula": "TiTeS", "space_group": "P2_1/m", "property": "band gap", "method": {"name": "HSE06, without phonons or spin–orbit coupling, but for the values that name the coupling", "program": "dft", "known_error": "In our tests HSE06 closed several narrow gaps, of up to 0.3 eV, and an optical one of 0.75 eV. A zero can also be false where the real crystal has a lower symmetry."}, "notes": ["The calculation keeps the crystal's symmetry, so it could miss a gap that needs orbitals or charges to order, or atoms to pair."], "caution": "The crystal's structure or ground state is in some doubt; see the notes after the results.", "structure": {"cell": {"a": 6.245, "b": 3.563, "c": 6.603, "beta": 96.22}, "sites": [["Ti", "2e", 0.229, 0.25, 0.0037], ["Te", "2e", 0.6098, 0.25, 0.2674], ["S", "2e", 0.8894, 0.25, 0.7933]], "relaxed_in": "r²SCAN+rVV10", "starting_structure": "a calculated one from the Open Quantum Materials Database"}, "values": {"band_gap_eV": 0.0, "band_gap_with_spin_orbit_eV": 0.0}, "ground_state": {"method": "r²SCAN+rVV10", "program": "dft", "energy_above_hull_meV_per_atom": 31, "band_gap_eV": 0.0, "band_gap_with_spin_orbit_eV": 0.0, "magnetic_order": "none"}, "notes_on_the_results": {"notes": ["The valence and conduction bands overlap, by at least 0.56 eV.", "When HSE06 is made self-consistent with spin–orbit coupling, any gap is still under 0.05 eV.", "The remaining notes are on the crystal's structure and ground state.", "Another structure of this formula, one from the Materials Project in space group P3m1, lies 15 meV per atom below the crystal."]}, "run_times": {"this_property": ["HSE06 single point with band energies (6 atoms, 120 k-points, bands at 10 k-points): 15 s on 16 vCPUs (AMD EPYC).", "HSE06 single point (6 atoms, 120 k-points): 20 s on 16 vCPUs (Intel Xeon).", "HSE06+SOC single point with band energies (6 atoms, 120 k-points, bands at 2 k-points): 1.7 min on 16 vCPUs (AMD EPYC).", "Together these used 37 vCPU-minutes."]}}